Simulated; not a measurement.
{"formula": "GaMoO4F", "space_group": "P4/nmm", "property": "electric field gradients and quadrupole couplings", "method": {"name": "r²SCAN", "program": "dft", "known_error": "In our tests on 74 crystals, 83 quadrupole couplings of various elements lay typically 10% from the measured ones, and within 25% four times in five, though small ones can be far off."}, "notes": ["The gradients are for atoms at rest. Vzz is the tensor's principal value of largest size. A coupling is the size of eQVzz/h, for the isotope's tabulated quadrupole moment Q (Stone, IAEA, INDC(NDS)-0833, 2021).", "The remaining notes are on the crystal's structure and ground state.", "In a wide-gap oxide of Ti, V, Nb, Ta, Mo or W, the gap in r²SCAN is typically 0 to 15% below the measured edge of absorption, by our tests."], "values": {"sites": {"Ga": {"Vzz_1e21_V_per_m2": 6.61, "asymmetry": 0.0, "Vzz_axis": "along c (towards a neighbouring F)", "isotope": "69Ga", "quadrupole_coupling_size_MHz": 27.3, "highest_NQR_line_MHz": 13.7}, "Mo": {"Vzz_1e21_V_per_m2": 8.07, "asymmetry": 0.0, "isotope": "95Mo", "quadrupole_coupling_size_MHz": 4.29, "highest_NQR_line_MHz": 1.29}, "O": {"Vzz_1e21_V_per_m2": 5.7, "asymmetry": 0.26, "isotope": "17O", "quadrupole_coupling_size_MHz": 3.53, "highest_NQR_line_MHz": 1.04}, "F": {"Vzz_1e21_V_per_m2": 14.4, "asymmetry": 0.0}}}, "structure": {"origin_choice": 2, "cell": {"a": 6.774, "c": 3.977}, "sites": [["Ga", "2c", 0.25, 0.25, 0.2578], ["Mo", "2a", 0.75, 0.25, 0], ["O", "8i", 0.25, 0.5345, 0.2478], ["F", "2c", 0.25, 0.25, 0.7467]], "relaxed_in": "r²SCAN", "starting_structure": "a calculated one from the Open Quantum Materials Database"}, "ground_state": {"method": "r²SCAN", "program": "dft", "energy_above_hull_meV_per_atom": 19, "magnetic_order": "none"}, "notes_on_the_results": {"notes": ["By Löwdin's projections, Ga's p orbital along the axis of Vzz holds 0.36 electrons, and the two across it 0.43 each on average. These counts move charge from anions to cations, so they compare only between sites with like neighbours, and to about 0.03 electron. In our tests an imbalance of under 0.2 electron followed the gradient poorly."]}, "run_times": {"this_property": ["r²SCAN single point with electric field gradients (14 atoms, 192 k-points): 8 s on 4 vCPUs (AMD EPYC).", "r²SCAN single point (14 atoms, 192 k-points): 11 s on 4 vCPUs (AMD EPYC).", "Together these used 76 vCPU-seconds."]}}